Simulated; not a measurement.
{"fragment": "OH", "formula": "HO", "covered_by": "acac*, 5 in the cell, or 3.1 a nm²", "abbreviations": {"acac": "acetylacetonate, C5H7O2"}, "face": "Ir(111)", "about": "Part of a network of reactions for the thermal atomic layer deposition of Ir on itself. The slab was cut from the crystal at rev-vdW-DF2's lattice (a = 3.859 Å), and is 11.1 Å thick, with its lowest 67% of atoms held. In rev-vdW-DF2's tests of this slab with Cl, CO and an adatom, a finer k-mesh than the energies' moved an energy of adsorption by up to 0.02 eV (1.0%), a wider cell (where the site was the same) by 0.05 eV (2.3%), and more held layers by 0.06 eV (2.9%), where the percentages are of those energies' mean size.", "method": "Plane-wave PAW DFT in our DFT code. rev-vdW-DF2 made the structures and vibrations, from starts that learned potentials proposed, and r²SCAN+rVV10, optB88-vdW and RPBE are single points on those structures. optB88-vdW is close kin to rev-vdW-DF2, so their agreement shows little. RPBE has no dispersion, so it binds large fragments too weakly, to the slab and to each other. A star marks what is adsorbed. Energies are electronic, with no zero-point energy unless they say so. PET-MAD ran with D3 dispersion. The slab is Ir150, with its lowest 100 atoms held, in a cell of 1.61 nm² by 30 Å, with a dipole correction. Its k-mesh is 2×2 shifted for structures and 3×3 shifted for energies, which are extrapolated from a Gaussian smearing of 0.2 eV. Each energy had a search for lower electronic states. rev-vdW-DF2's also tested for a magnet, and the other methods have spin only where it found one. In a bond or a structure the slab's atoms are marked (s) and the layer's (l), and z is from the slab's highest atom under the layer alone. Atoms count as bonded within 1.22 times the sum of their covalent radii plus 0.1 Å, and hollows of different stacking aren't told apart. Wavenumbers are with the slab held still, so by the reduced mass the stretch of a bond to one of its atoms is too low, by up to about half where that atom is much the lighter. The layer is held still too, so the stretch of a heavy atom's bond to one of its light atoms can be several times too low. The layer's copies are spectators, and whatever the equation names is added to them. Every structure has that same count, which stay whole on the slab but are arranged anew, and its energy is taken against the layer alone, as its own search arranged it, which needn't be the lowest way. What is added can squeeze the spectators into the rest of a small cell, which can cost more than on a wide face at this coverage. Only a metal atom that is added, bare or in a complex, may bond to spectators, and not if one of its ligands is their like. Any other bond to one counts as another species, and so as another step. Whether such a layer would form, or last at a process's temperature, isn't tested here.", "the_layer_alone_in_rev-vdW-DF2": {"copies_by_their_bonds": {"C to 1 Ir; O to 1 Ir (×2)": 3, "C to 1 Ir (×2); O to 1 Ir (×2)": 2}}, "known_errors": ["Against 9 binding energies of H, O and small molecules on Ru, Rh and Ir, derived from measurements, the mean absolute error was 0.33 eV (29% of the mean size) in rev-vdW-DF2, 0.49 (43%) in r²SCAN+rVV10, 0.33 (29%) in optB88-vdW and 0.29 (25%) in RPBE. In rev-vdW-DF2, all of them were too strong. RPBE's error is mostly that of NH₃ and two alkanes, which it binds too weakly or not at all. In rev-vdW-DF2, 7 differences between them of over 0.2 eV (0.61 on average) were 25% off, and 100% had the right sign. So rev-vdW-DF2 missed our pass mark (0.2 eV and 25%, with differences under 50% off and 85% right in sign). Trends between faces are barely tested. No measured case had a halogen, a precursor or a large ligand, or was on Mo or a compound.", "That check is of clean faces. Among spectators only two values were checked, water's binding among O on Ru and CO's barrier to burning among O on Rh (with 0.44 of a layer, against the measured 0.5), and the mean absolute error was 0.18 eV (20% of the mean size) in rev-vdW-DF2, 0.33 (37%) in r²SCAN+rVV10, 0.18 (21%) in optB88-vdW and 0.27 (30%) in RPBE. These are too few for a pass.", "A lower arrangement may exist. A fragment that is no step's reactant has seldom had such a start.", "Of 161 random states and tops on covered faces, a search twice as long from another seed found one lower by over 0.1 eV for 29 (18%), by 1.12 eV at most, and only a higher one for 25. It found one for 1 of the 2 that had none.", "In 14 random cases with no spin in the narrower cells, VASP's r²SCAN+rVV10 gave the saddles' heights over their two ends within 0.008 eV of this program's on average (1.0% of their mean size), and 0.04 eV at worst."], "search": "The learned potential PET-MAD relaxed 73 starts, and then 48 changes to the lowest. Some were set aside, as a spectator broke up (22 starts); it bonded to a spectator (15 starts); a spectator rose out of contact with the slab (1 start). Another learned potential relaxed the lowest again. DFT relaxed 4 of the proposed structures.", "reaction": "H2O(g) → OH* + 0.5 H2(g)", "its_energy_eV": {"covered": {"rev-vdW-DF2": 0.2, "r²SCAN+rVV10": 0.1, "optB88-vdW": 0.16, "RPBE": 0.88, "range": "0.78 eV, 233% of their mean size (0.10 eV without RPBE)", "signs": "agree"}, "clean": {"rev-vdW-DF2": 0.2, "r²SCAN+rVV10": 0.1, "optB88-vdW": 0.18, "RPBE": 0.67}}, "rise_from_the_clean_face_eV": {"rev-vdW-DF2": 0.0, "r²SCAN+rVV10": 0.0, "optB88-vdW": -0.02, "RPBE": 0.21, "range": "0.23 eV, of values near zero (0.02 eV without RPBE)", "signs": "too near zero to tell"}, "in_rev-vdW-DF2": {"bonded": "O to 1 Ir", "bonded_on_the_clean_face": "O to 2 Ir", "bonds_to_the_slab_Å": {"O1–Ir(s)": [1.98]}, "own_bonds_Å": {"O1–H2": 0.99}, "bader_charge_e": -0.42, "bader_charges_e": {"O1": -0.99, "H2": 0.56}, "work_function_eV": {"the_layer_alone": 3.4, "with_it": 3.45}, "wavenumbers_cm-1": "163 266 517 622 1059 3383", "to_the_nearest_spectators_Å": ["H2–O(l) 1.77", "H2–H(l) 2.01", "O1–H(l) 2.06"], "structure_Å": "O1 0.00 0.00 1.90; H2 -0.45 -0.84 2.14; Ir(s) 0.03 0.01 -0.07; O(l) -1.63 -2.16 2.04; H(l) 0.68 -2.03 3.29; H(l) 1.24 1.28 2.94"}, "notes": ["Some of the clean face's values are from a cell of another width."], "doubts": ["Some of these results are doubtful; see the notes after them."], "notes_on_the_results": {"doubts": ["In rev-vdW-DF2 1 of 4 starts of OH* didn't stay as they were. The lowest of those bonded to a spectator, or changed or pushed off one, 0.08 eV below the given state, which may be short-lived."]}, "run_times": ["a search for a fragment's layers with the learned potential PET-MAD (276 atoms): 7,503 s on 16 vCPUs (AMD EPYC).", "anneals by molecular dynamics, and relaxations with a learned potential, and not DFT (220 atoms): 168 s on one shared H100.", "relaxations with a learned potential, and not DFT, 2 runs (220 to 222 atoms): 4 to 5 s each on one shared H100.", "rev-vdW-DF2 relaxation of a slab in our DFT code, 9 runs (220 to 222 atoms): 433 to 1,477 s each on 16 vCPUs (AMD EPYC, Intel Xeon).", "a run of our DFT code that needed more memory (220 atoms): 724 s on 32 vCPUs (AMD EPYC).", "rev-vdW-DF2 single point on a slab in our DFT code, with a search for lower electronic states (220 atoms): 925 s on 60 vCPUs (Intel Xeon).", "a search for a fragment's poses with the learned potential PET-MAD (152 atoms): 222 s on 16 vCPUs (AMD EPYC).", "a search for a fragment's poses among spectators with the learned potential PET-MAD (222 atoms): 1,413 s on 16 vCPUs (AMD EPYC).", "rev-vdW-DF2 single point on a slab in our DFT code, with a search for lower electronic states, 3 runs (220 to 222 atoms): 1,032 to 3,268 s each on 32 vCPUs (AMD EPYC, Intel Xeon).", "r²SCAN+rVV10 single point on a slab in our DFT code, with a search for lower electronic states, 3 runs (220 to 222 atoms): 425 to 552 s each on 32 vCPUs (AMD EPYC, Intel Xeon).", "optB88-vdW single point on a slab in our DFT code, with a search for lower electronic states, 3 runs (220 to 222 atoms): 193 to 810 s each on 32 vCPUs (Intel Xeon).", "RPBE single point on a slab in our DFT code, with a search for lower electronic states, 3 runs (220 to 222 atoms): 128 to 156 s each on 32 vCPUs (AMD EPYC).", "rev-vdW-DF2 single point on a slab in our DFT code, with a search for lower electronic states, 2 runs (220 atoms): 146 to 176 s each on 16 vCPUs (AMD EPYC).", "rev-vdW-DF2 force constants of an adsorbate by finite differences in our DFT code (222 atoms): 1,142 s on 16 vCPUs (Intel Xeon)."]}